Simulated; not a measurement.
{"formula": "K5FeO4", "space_group": "Pbca", "property": "magnetic ground state among collinear orders", "method": {"name": "r²SCAN+U (U = 2.5 eV on Fe)", "program": "dft", "known_error": "On oxides and halides with a U in our tests, it told rightly whether a magnet has a net moment or is an antiferromagnet in 158 of 184, missed measured ordered moments by 0.3 μB on average, and gave an order to 10 of 11 that really have none. Its competing phases and elements may have used any of our builds. Put on one zero, their energies agreed within 0.13 meV per atom in nine of ten, but about one magnetic run in fifty ended in another state."}, "notes": ["The moments are spins alone, and a site's is that within a sphere whose radius is about 0.4 of its atom's shortest bond.", "A label such as O1 counts that element's sites, in the structure's order.", "In our tests on oxides, the gap in r²SCAN with a U missed measured ones by 0.5 eV on average, and was about as often too wide as too narrow."], "caution": "Some of these results are doubtful; see the notes after them.", "values": {"magnetic_order": "antiferromagnetic", "kind_of_order_is_decided_in_this_method": false, "net_moment_μB_per_formula_unit": 0.0, "site_moments_μB": {"Fe": [3.71, -3.71], "O1": [0.18, -0.18], "O2": [0.18, -0.18], "O3": [0.17, -0.17], "O4": [0.17, -0.17]}, "list_of_orders": [{"order": "the ground state's order (spins opposed in all of the Fe–Fe pairs at 5.65 Å, all at 5.87 Å and none at 6.15 Å)", "energy_meV_per_magnetic_atom": -1.1}, {"order": "spins opposed in none of the Fe–Fe pairs at 5.65 Å, all at 5.87 Å and none at 6.15 Å", "energy_meV_per_magnetic_atom": -1.0}, {"order": "spins opposed in all of the Fe–Fe pairs at 5.65 Å, half at 5.87 Å and half at 6.15 Å", "energy_meV_per_magnetic_atom": -1.0}, {"order": "spins opposed in half of the Fe–Fe pairs at 5.65 Å, all at 5.87 Å and half at 6.15 Å", "energy_meV_per_magnetic_atom": -1.0}, {"order": "parallel spins", "energy_meV_per_magnetic_atom": 0}]}, "structure": {"cell": {"a": 6.683, "b": 20.321, "c": 11.23}, "sites": [["K", "8c", 0.0758, 0.1332, 0.2033], ["K", "8c", 0.0764, 0.0016, 0.648], ["K", "8c", 0.0844, 0.0661, 0.9347], ["K", "8c", 0.1086, 0.6751, 0.8305], ["K", "8c", 0.1155, 0.7469, 0.0898], ["Fe", "8c", 0.1791, 0.1245, 0.4648], ["O", "8c", 0.1046, 0.6172, 0.0459], ["O", "8c", 0.2039, 0.5513, 0.3847], ["O", "8c", 0.239, 0.7038, 0.3848], ["O", "8c", 0.2464, 0.6275, 0.6294]], "relaxed_in": "r²SCAN+U (U = 2.5 eV on Fe)", "starting_structure": "a calculated one from the Materials Project"}, "ground_state": {"method": "r²SCAN+U", "program": "dft", "energy_above_hull_meV_per_atom": 0}, "notes_on_the_results": {"notes": ["By their coarse meshes of k-points, the list's energies can be several meV off.", "The magnetic order is undecided, since the lowest states are too close to rank with confidence. One of them has a net moment of 1.2 μB per formula unit, and the values are for another. Spins are opposed in all of the Fe–Fe pairs at 5.65 Å and in all at 5.87 Å.", "This is the lowest state found from 26 collinear starts. The list's distances and energies, per Fe, are from rougher runs with fewer k-points, on the structure relaxed from parallel spins. With the full k-points, and relaxed only where that promised a gain, this state lies 1.1 meV per Fe below parallel spins. Relaxing this order promised next to no gain, so its structure is the one to which the parallel start relaxed. In the rougher runs, an opposed order at −1.0 meV per Fe has a gap in r²SCAN+U that is 0.12 eV wider than parallel spins'. The list leaves out further states, from −0.9 up."]}}